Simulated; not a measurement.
{"formula": "Hg2TcCl8", "space_group": "C2/m", "property": "band gap", "method": {"name": "HSE06, without phonons or spin–orbit coupling", "program": "dft", "known_error": "In our one test on a magnet of a 4d or 5d metal HSE06's gap was about 2 eV wider than the measured one, and in 44 magnetic insulators of 3d metals it missed by 0.7 eV on average."}, "notes": ["Whether the gap is direct is judged in the zone of the magnetic cell, which is twice as large as the crystal's primitive cell and folds its bands.", "Excitations within a partly filled d shell can absorb light far below this gap.", "Spin–orbit coupling, which is left out, may change this gap.", "The remaining notes are on the crystal's structure and ground state.", "r²SCAN+rVV10 can choose the wrong magnetic order, or give one to a crystal that really has none."], "structure": {"cell": {"a": 11.59, "b": 7.85, "c": 6.358, "beta": 90.3}, "sites": [["Hg", "4g", 0, 0.2788, 0], ["Tc", "2c", 0, 0, 0.5], ["Cl", "4i", 0.1194, 0, 0.8039], ["Cl", "4i", 0.3616, 0, 0.152], ["Cl", "8j", 0.118, 0.2126, 0.3522]], "relaxed_in": "r²SCAN+rVV10", "starting_structure": "a calculated one from the Alexandria database"}, "values": {"band_gap_eV": 2.6, "gap_type": "indirect, but nearly direct", "least_direct_gap_eV": 2.63, "band_gap_with_spin_orbit_eV": null}, "ground_state": {"method": "r²SCAN+rVV10", "program": "dft", "energy_above_hull_meV_per_atom": 29, "band_gap_eV": 1.58, "band_gap_with_spin_orbit_eV": 1.55, "magnetic_order": "antiferromagnetic"}, "notes_on_the_results": {"notes": ["HSE06 with spin–orbit coupling isn't set up here for magnets. The change that the coupling makes in r²SCAN+rVV10 would leave a gap of 2.57 eV, but what it does to this partly filled shell there needn't hold in HSE06."]}, "run_times": {"this_property": ["HSE06 single point with band energies (22 atoms, 16 k-points, bands at 7 k-points, spin-polarised): 2.3 min on 16 vCPUs (Intel Xeon)."]}}